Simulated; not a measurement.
{"material": "amorphous B₃₇Si₃₇Al₂₆ oxide", "family": "silicate glasses and oxynitrides", "design": {"base": "Al", "second": "B", "second_percent": 37, "third": "Si", "third_percent": 37, "fourth": null, "fourth_percent": 0, "nitrogen": 0}, "nominal_atomic_percent": {"Al": 9.68, "B": 13.78, "O": 62.76, "Si": 13.78}, "method": "One cell of this glass, which learned potentials quenched from the melt and DFT then relaxed. One cell's values scatter about the glass's. Springs kept the hot anions from pairing. So fast a quench leaves more disorder than a real glass has, and the composition may really crystallise or unmix. VASP then calculated the cells in r²SCAN+rVV10 at one k-point, without spin. A learned potential proposes how the ions follow a strain or a field, and directions in which it slides are pinned. That can leave one cell's modulus a fifth too high. The moduli are Voigt's averages, an upper bound. Neighbours are counted within 1.32 times the cation's usual distance to its three nearest anions, and their means are over the cations. The mean bond length averages each kind of bond's median. The formation energy is from the elements' crystals and molecules, with no correction. The electrons' responses are plain r²SCAN's. The spectrum is of independent electrons on a finer mesh, with the empty bands raised by HSE06's shift. Tauc's line is fitted where α is 30,000 to 200,000 per cm, and no gap is given where it ends well below the cells' lowest transitions. The index is at 633 nm, from ε∞ in a finite field, with that spectrum's dispersion.", "check_against_measurements": {"summary": "Against measurements on dense films and bulk glasses of oxides and oxynitrides, this method's mean error, and its root-mean-square error in a change, were: density 1% low and 5% (45 cases); Young's modulus 18% low and 21% (29 cases); index 1% high and 3% (34 cases); dielectric constant κ 3% low and 37% (76 cases); Tauc gap 13% low and 23% (31 cases, and 1 with no value). Over amorphous materials of all sorts, they were 1% high and 2% for 50 bond lengths, and 1% high and 13% for 53 coordination numbers. No formation energy or thermal conductivity was compared.", "properties": {"density": {"bar": "met", "least_change_taken_as_resolved": "12%"}, "Young's modulus": {"bar": "missed, with an error in a change of 21% (23% among films), against a bar of 11% and 64% for predicting no change", "least_change_taken_as_resolved": "26%"}, "refractive index": {"bar": "missed, with an error in a change of 4.1% among films, against a bar of 3.5% and 19% for predicting no change", "least_change_taken_as_resolved": "7%"}, "dielectric constant κ": {"bar": "missed, with an error in a change of 37% (45% among films), against a bar of 15% and 90% for predicting no change", "least_change_taken_as_resolved": "57%"}, "Tauc gap": {"bar": "missed, with an error in a change of 23%, against a bar of 9% and 39% for predicting no change", "least_change_taken_as_resolved": "26%"}, "mean bond length": {"bar": "missed, with an error in a change of 2.7% among films, against a bar of 2% and 22% for predicting no change", "least_change_taken_as_resolved": "4%"}, "mean coordination number": {"bar": "missed, with an error in a change of 13% (15% among films), against a bar of 10% and 69% for predicting no change", "least_change_taken_as_resolved": "17%"}}}, "atoms_in_the_cell": {"Al": 10, "B": 14, "O": 64, "Si": 14}, "density_g_per_cm3": 2.144, "youngs_modulus_gpa": 44.139, "mean_coordination": 3.684, "mean_bond_length_angstrom": 1.593, "formation_energy_ev_per_atom": -2.842, "static_dielectric_constant": 4.199, "refractive_index": 1.482, "tauc_gap_ev": 7.126, "bulk_modulus_gpa": 26.06, "shear_modulus_gpa": 18.124, "electronic_dielectric_constant": 2.173, "hse06_gap_between_levels_at_gamma_ev": 5.563, "failures": [], "structure_from_the_learned_potential": {"cubic_cell_side_angstrom": 11.256, "positions_angstrom": {"Al": [[2.402, 1.865, 5.104], [9.58, 5.008, 8.76], [10.973, 11.11, 9.659], [2.414, 9.33, 1.079], [8.94, 2.951, 10.57], [3.232, 0.045, 2.868], [7.646, 6.341, 7.845], [1.442, 10.166, 5.184], [3.336, 0.748, 10.495], [1.753, 0.974, 7.6]], "B": [[0.561, 6.793, 8.156], [10.138, 11.159, 4.124], [8.404, 0.151, 2.356], [10.286, 4.464, 4.046], [1.992, 5.33, 1.224], [10.476, 2.276, 8.267], [7.147, 6.446, 1.766], [10.545, 3.146, 1.843], [5.782, 9.915, 4.902], [6.812, 4.733, 9.739], [4.204, 2.898, 7.042], [7.714, 0.563, 11.218], [2.309, 3.377, 11.12], [8.615, 10.053, 8.234]], "O": [[4.727, 2.994, 8.266], [3.228, 8.947, 8.778], [9.757, 5.628, 4.466], [2.298, 8.713, 4.857], [6.423, 5.674, 8.884], [10.276, 4.153, 2.726], [5.29, 11.161, 4.577], [7.041, 9.814, 5.348], [9.416, 10.728, 9.076], [0.757, 9.758, 9.41], [7.93, 1.599, 10.4], [9.422, 10.787, 3.029], [1.882, 0.073, 1.725], [1.491, 4.256, 0.493], [4.954, 4.857, 3.639], [9.878, 2.333, 7.057], [9.843, 3.117, 0.723], [7.747, 6.64, 2.98], [0.047, 5.728, 8.554], [6.72, 10.905, 10.989], [2.455, 0.239, 4.449], [8.946, 8.068, 4.858], [3.319, 5.244, 1.558], [5.459, 8.782, 10.156], [7.877, 6.334, 0.61], [5.773, 6.349, 1.686], [0.885, 1.649, 6.011], [1.122, 6.282, 1.615], [3.425, 10.353, 11.105], [4.668, 3.703, 6.048], [11.112, 10.391, 4.626], [7.31, 9.792, 8.611], [3.13, 7.996, 0.092], [0.797, 8.86, 1.362], [10.332, 7.262, 0.118], [8.772, 5.169, 7.276], [1.132, 7.838, 7.697], [7.282, 0.586, 2.999], [11.196, 0.536, 11.218], [10.177, 3.229, 9.21], [4.764, 1.659, 10.575], [8.05, 8.678, 10.876], [5.828, 2.457, 4.095], [10.282, 7.477, 2.703], [8.169, 4.387, 9.925], [1.651, 10.408, 6.988], [0.164, 1.283, 8.53], [8.553, 0.344, 1.036], [2.636, 0.584, 8.977], [0.269, 2.178, 2.118], [7.201, 7.599, 6.799], [9.852, 1.163, 4.656], [4.625, 0.905, 2.353], [3.693, 7.067, 3.305], [3.165, 2.943, 4.041], [9.03, 9.57, 7.013], [3.156, 1.986, 6.732], [2.128, 1.988, 0.12], [10.851, 3.608, 4.965], [8.898, 6.722, 9.318], [5.917, 3.977, 10.449], [4.97, 8.834, 4.722], [3.247, 3.765, 10.243], [3.415, 9.534, 2.625]], "Si": [[0.911, 1.169, 1.025], [9.168, 6.952, 3.728], [10.61, 2.172, 5.628], [3.586, 8.513, 3.941], [5.807, 0.983, 3.446], [6.885, 9.546, 10.154], [4.713, 3.086, 9.885], [8.032, 8.71, 6.024], [8.791, 7.246, 10.863], [1.75, 9.33, 8.267], [4.457, 5.899, 2.514], [4.643, 3.51, 4.425], [3.873, 8.93, 10.286], [0.017, 7.478, 1.438]]}}, "structure_relaxed_by_dft": {"cubic_cell_side_angstrom": 11.25, "positions_angstrom": {"Al": [[2.411, 1.841, 5.116], [9.557, 5.015, 8.74], [10.969, 11.131, 9.665], [2.405, 9.326, 1.095], [8.963, 2.973, 10.569], [3.23, 0.017, 2.885], [7.632, 6.366, 7.844], [1.44, 10.145, 5.208], [3.354, 0.743, 10.521], [1.768, 0.987, 7.622]], "B": [[0.536, 6.805, 8.142], [10.137, 11.126, 4.132], [8.411, 0.106, 2.337], [10.263, 4.473, 4.055], [1.981, 5.324, 1.211], [10.472, 2.277, 8.258], [7.121, 6.465, 1.754], [10.568, 3.168, 1.844], [5.751, 9.898, 4.876], [6.815, 4.758, 9.754], [4.238, 2.864, 7.037], [7.741, 0.585, 11.216], [2.321, 3.36, 11.129], [8.61, 10.097, 8.223]], "O": [[4.745, 2.999, 8.266], [3.223, 8.944, 8.794], [9.712, 5.635, 4.469], [2.295, 8.689, 4.885], [6.419, 5.709, 8.909], [10.295, 4.174, 2.731], [5.224, 11.118, 4.487], [7.006, 9.848, 5.351], [9.42, 10.78, 9.052], [0.745, 9.766, 9.424], [7.94, 1.631, 10.402], [9.415, 10.745, 3.039], [1.875, 0.044, 1.743], [1.484, 4.243, 0.483], [4.959, 4.821, 3.615], [9.863, 2.297, 7.053], [9.887, 3.152, 0.708], [7.731, 6.672, 2.963], [0.025, 5.731, 8.522], [6.736, 10.92, 11.002], [2.439, 0.219, 4.458], [8.913, 8.102, 4.834], [3.308, 5.225, 1.552], [5.463, 8.8, 10.167], [7.844, 6.36, 0.59], [5.748, 6.357, 1.683], [0.891, 1.671, 6.023], [1.119, 6.285, 1.593], [3.42, 10.339, 11.118], [4.731, 3.625, 6.018], [11.102, 10.364, 4.661], [7.308, 9.825, 8.617], [3.132, 7.982, 0.116], [0.782, 8.861, 1.342], [10.32, 7.241, 0.11], [8.727, 5.172, 7.271], [1.114, 7.856, 7.71], [7.238, 0.463, 2.934], [11.2, 0.552, 11.22], [10.169, 3.248, 9.185], [4.791, 1.646, 10.57], [8.066, 8.703, 10.868], [5.855, 2.416, 4.01], [10.277, 7.465, 2.702], [8.181, 4.411, 9.935], [1.661, 10.418, 7.004], [0.182, 1.303, 8.541], [8.597, 0.36, 1.027], [2.64, 0.592, 9.008], [0.285, 2.182, 2.13], [7.198, 7.637, 6.81], [9.859, 1.152, 4.64], [4.587, 0.887, 2.289], [3.668, 7.021, 3.325], [3.187, 2.897, 4.04], [9.012, 9.613, 6.994], [3.166, 1.97, 6.744], [2.155, 1.973, 0.158], [10.811, 3.611, 4.98], [8.885, 6.745, 9.297], [5.926, 3.981, 10.454], [4.967, 8.791, 4.717], [3.264, 3.745, 10.254], [3.399, 9.502, 2.642]], "Si": [[0.924, 1.16, 1.044], [9.148, 6.967, 3.722], [10.603, 2.164, 5.625], [3.571, 8.473, 3.952], [5.788, 0.94, 3.365], [6.888, 9.565, 10.16], [4.732, 3.076, 9.884], [8.011, 8.746, 6.012], [8.782, 7.256, 10.848], [1.746, 9.34, 8.284], [4.443, 5.877, 2.508], [4.675, 3.461, 4.392], [3.874, 8.918, 10.303], [0.01, 7.474, 1.429]]}}, "run_times": ["melt and quench on the learned potential PET-MAD-S 1.6 (with VASP's single points, to correct its pressure), 3 runs (102 atoms): 4,499 to 5,920 s each on 4 vCPUs (AMD EPYC).", "r²SCAN+rVV10 relaxation in VASP, 6 runs (102 atoms): 246 to 776 s each on 16 vCPUs (AMD EPYC, Intel Xeon).", "r²SCAN response to a field in VASP, 4 runs (102 atoms): 860 to 1,469 s each on 16 vCPUs (AMD EPYC, Intel Xeon).", "r²SCAN response to a field in VASP (again, by damped steps, as the Born charges had missed their sum rule), 4 runs (102 atoms): 928 to 3,683 s each on 16 vCPUs (AMD EPYC, Intel Xeon).", "r²SCAN+rVV10 force constants in VASP, 4 runs (102 atoms): 426 to 794 s each on 16 vCPUs (AMD EPYC, Intel Xeon).", "r²SCAN+rVV10 elastic constants in VASP, 6 runs (102 atoms): 707 to 1,295 s each on 16 vCPUs (AMD EPYC, Intel Xeon).", "HSE06 levels in VASP, 4 runs (102 atoms): 101 to 145 s each on 16 vCPUs (AMD EPYC).", "r²SCAN optical spectrum in VASP, 4 runs (102 atoms): 341 to 647 s each on 16 vCPUs (AMD EPYC, Intel Xeon).", "melt and quench on the learned potential PET-MAD-S 1.6, 3 runs (102 atoms): 2,916 to 6,265 s each on 4 vCPUs (AMD EPYC, Intel Xeon)."]}